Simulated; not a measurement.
{"series": "Capture at the levels of S_Ge–O_i in germanium", "what_changes": "the charge", "about": "These values are gathered from the members' own records, and the series may have further members that aren't given here. A pair of members is compared in the methods that have both. The methods disagree on it if two put it in opposite orders, each by more than any stated margin, and it's otherwise too close to tell if one is within that margin. Signs are counted likewise. A percentage is null where the mean size is within the margin. Agreement between methods doesn't show that they're right.", "quantities": [{"quantity": "the level above the valence band, in eV", "methods_and_checks": ["DFT, in supercells of 120 to 224 sites, with the screened hybrid HSE06, r²SCAN with 1/ε∞ of exact exchange (DD-r²SCAN), the middle-range hybrid HISS and plain r²SCAN. Each has its own band edges and its own curves, along the line between the two charges' minima. A small v is a vacancy. HSE06's levels passed their lab check, missing 55 measured ones, mostly in Si, Ge and GaN, by 0.13 eV on average (10% of the gap), while HISS's and r²SCAN's failed it. HSE06's differences within a host missed by 0.14 eV, nearly their own mean size, its only three in oxides were about 0.4 eV too shallow, and no gate oxide or silicon nitride was checked."], "members": [{"member": "(+2/+1)", "note": "Its own record has further notes.", "HSE06": 0.27, "r²SCAN": 0.05}, {"member": "(+1/0)", "note": "Its own record has further notes. In S_Ge–O_i(0), S has left its site.", "HSE06": 0.42, "DD-r²SCAN": 0.41, "HISS": 0.66, "r²SCAN": 0.27}]}, {"quantity": "the mean of the two charges' relaxation energies, in eV", "methods_and_checks": ["DFT, in supercells of 120 to 224 sites, with the screened hybrid HSE06, r²SCAN with 1/ε∞ of exact exchange (DD-r²SCAN), the middle-range hybrid HISS and plain r²SCAN. Each has its own band edges and its own curves, along the line between the two charges' minima. A small v is a vacancy. These missed their lab check: 20 in HSE06, mostly in GaN, were too large by 0.17 eV on average (53% of their mean), as an offset and not a factor, though changes within a host were good to 28%."], "members": [{"member": "(+2/+1)", "note": "Its own record has further notes. r²SCAN's rests on an extended curve."}, {"member": "(+1/0)", "note": "Its own record has further notes. In S_Ge–O_i(0), S has left its site. r²SCAN's rests on an extended curve."}]}, {"quantity": "the classical barrier to capturing a hole, in eV, where the level is in the gap and the curves give one under 2.5", "methods_and_checks": ["DFT, in supercells of 120 to 224 sites, with the screened hybrid HSE06, r²SCAN with 1/ε∞ of exact exchange (DD-r²SCAN), the middle-range hybrid HISS and plain r²SCAN. Each has its own band edges and its own curves, along the line between the two charges' minima. A small v is a vacancy. These missed their lab check: half of 16 in HSE06 were 0.12 to 2.3 eV where the measured activation energy is under 0.09, so a high one doesn't show that the real capture is slow."], "members": [{"member": "(+2/+1)", "note": "Its own record has further notes.", "HSE06": 0.0, "DD-r²SCAN": 0.01, "HISS": 0.0, "r²SCAN": 0.01}, {"member": "(+1/0)", "note": "Its own record has further notes. In S_Ge–O_i(0), S has left its site. HISS's rests on an extended curve.", "HSE06": 0.02, "DD-r²SCAN": 0.02, "HISS": 0.0, "r²SCAN": 0.04}], "agreement": {"margin": 0.03, "all methods": {"on_each_member's_sign": {"agree": 0, "disagree": 0}, "on_each_pair's_order": {"agree": 0, "disagree": 0}}, "DD-r²SCAN against HSE06": {"on_each_member's_sign": {"agree": 0, "disagree": 0}, "on_each_pair's_order": {"agree": 0, "disagree": 0}, "mean_difference": 0.005, "mean_absolute_difference_as_percent_of_the_mean_size": null, "mean_absolute_difference_in_changes_between_members_as_percent_of_their_mean_size": null}, "HISS against HSE06": {"on_each_member's_sign": {"agree": 0, "disagree": 0}, "on_each_pair's_order": {"agree": 0, "disagree": 0}, "mean_difference": -0.01, "mean_absolute_difference_as_percent_of_the_mean_size": null, "mean_absolute_difference_in_changes_between_members_as_percent_of_their_mean_size": null}, "r²SCAN against HSE06": {"on_each_member's_sign": {"agree": 0, "disagree": 0}, "on_each_pair's_order": {"agree": 0, "disagree": 0}, "mean_difference": 0.015, "mean_absolute_difference_as_percent_of_the_mean_size": null, "mean_absolute_difference_in_changes_between_members_as_percent_of_their_mean_size": null}}}]}